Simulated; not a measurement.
{"formula": "K3Bi2ScSe6", "space_group": "C2/m", "property": "band gap", "method": {"name": "HSE06, without phonons or spin–orbit coupling, but for the values that name the coupling", "program": "dft", "known_error": "In our tests on 56 compounds of Tl, Pb or Bi, HSE06 without spin–orbit coupling missed the measured gap by 0.5 eV on average, and was usually too wide."}, "notes": ["The change that spin–orbit coupling makes to the gap is from HSE06 made self-consistent with it.", "In our tests on 16 gaps under 4 eV, HSE06 with the coupling was 0.2 eV narrower than measured on average, and it can be 1 eV narrower in an ionic crystal.", "Coordinates of k are in the reciprocal axes of the conventional cell."], "structure": {"cell": {"a": 7.243, "b": 12.543, "c": 7.923, "beta": 107.78}, "sites": [["K", "2a", 0, 0, 0], ["K", "4g", 0, 0.327, 0], ["Bi", "4h", 0, 0.1658, 0.5], ["Sc", "2d", 0, 0.5, 0.5], ["Se", "4i", 0.2561, 0, 0.7095], ["Se", "8j", 0.226, 0.3429, 0.7071]], "relaxed_in": "r²SCAN+rVV10", "starting_structure": "a calculated one from the Alexandria database"}, "values": {"band_gap_eV": 2.28, "gap_type": "indirect", "valence_top_at": "zone-boundary point k = (0.5, 0.5, 0)", "conduction_bottom_at": "zone-boundary point k = (0, 0, 0.5)", "least_direct_gap_eV": 2.38, "least_direct_gap_at": "zone-boundary point k = (0, 0, 0.5)", "band_gap_with_spin_orbit_eV": 1.72, "least_direct_gap_with_spin_orbit_eV": 1.82}, "ground_state": {"method": "r²SCAN+rVV10", "program": "dft", "energy_above_hull_meV_per_atom": 5, "band_gap_eV": 2.02, "band_gap_with_spin_orbit_eV": 1.47, "magnetic_order": "none"}, "run_times": {"this_property": ["HSE06 single point with band energies, 2 runs (12 atoms): 9 s (18 k-points, bands at 1 k-point) and 33 s (30 k-points, bands at 5 k-points) on 16 vCPUs.", "HSE06+SOC single point with band energies (12 atoms, 18 k-points, bands at 1 k-point): 97 s on 32 vCPUs (Intel Xeon).", "Together these used 63 vCPU-minutes."]}}